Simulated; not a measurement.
{"material": "amorphous AlPrO₃ on GaN", "family": "amorphous insulators on GaN and silicon carbide", "design": {"channel": "GaN", "host": "Al", "guest": "Pr", "share": 0.5, "nitrogen": 0}, "what": "one cell of amorphous AlPrO₃", "formula": "Al21Pr21O63", "method": "Quenched from the melt with the learned potential PET-MAD, which also gave the vibrations, and relaxed with its cell in r²SCAN (our DFT code). The gap with vibrations is from one snapshot, so its difference from the gap at rest is noisy. A gap is at Γ. It passes over one filled level for every 20 anions, and up to as many empty ones that are spread over fewer than ten atoms. The optical permittivity is from r²SCAN in VASP.", "check_against_measurements": {"summary": "Barriers for holes were compared with 18 photoemission values from three groups, mostly of simple oxides on GaN. A change of insulator within one group's values was 0.63 eV off, against 1.03 eV for predicting no change, but among the metal oxides alone it was hardly better than predicting no change. Barriers for electrons failed the same check (1.6 eV off, no better than no change), and oxynitrides, the interface's own dipole and the other properties are unchecked.", "properties": {"barrier for holes": {"bar": "missed, with an error in a change of 0.63 eV, where 0.5 was allowed and predicting no change gives 1.03", "least_change_taken_as_resolved": "0.65 eV"}}, "failed": {"barrier for electrons": "an error in a change of 1.63 eV, against a bar of 0.50 and 1.60 for predicting no change"}}, "known_limit": "Against 12 measured cases on GaN and SiC, ten of this method's conduction edges were within about 0.8 eV, as often high as low. MgO's was about 3 eV too low, and that of an oxide of Al and Ti 1.5 eV too high. So a change in the barrier for electrons between insulators was no better than predicting none. Where our DFT code holds a lanthanide's 4f shell in the core, it uses pslibrary's PAW files with an added f projector. That projector was set by agreement with VASP, so a repeat in VASP isn't wholly independent.", "caveats": ["The learned potential treated Pr as La. DFT has Pr with its 4f shell in the core, so the edges leave out any 4f levels.", "By our own rule, a cell is partly crystallised if its cations' strongest Bragg peak is over half a perfect crystal's. Glassy ones have 0.15 to 0.4 of it, and some lie between.", "The hybrid's gaps of these glasses can miss those of real films by about 2 eV either way. Silica's is 9.9 eV against a measured 8.9 (Afanas'ev and Stesmans, 2000), and MgO's barriers on GaN are 2.3 eV for holes and 0.1 for electrons, against a measured 1.2 and 2.8 (Supardan and colleagues, 2019)."], "quench_ps": 13.8, "partly_crystallised": false, "density_g_cm3": 5.002, "optical_permittivity_zz": 3.412, "gap_ev": {"r2scan": 4.187, "hse06": 5.168, "dielectric_dependent_pbe0": 6.293, "dielectric_dependent_pbe0_with_vibrations": 5.907}, "cations": {"Al": {"anions_around": 4.095, "median_bond_angstrom": 1.764}, "Pr": {"anions_around": 6.762, "median_bond_angstrom": 2.481}}, "largest_force_left_ev_angstrom": 0.032, "structure_from_learned_potential": {"lattice_angstrom": [[11.521, 0.0, 0.0], [0.0, 11.521, 0.0], [0.0, 0.0, 11.521]], "sites_fractional": [["Al", 0.945, 0.8919, 0.4192], ["O", 0.0351, 0.4946, 0.7528], ["Al", 0.663, 0.6001, 0.2444], ["Pr", 0.6528, 0.5919, 0.7706], ["Al", 0.7478, 0.7084, 0.4925], ["Pr", 0.1007, 0.1443, 0.5199], ["O", 0.4995, 0.4523, 0.6653], ["Pr", 0.7533, 0.0724, 0.5358], ["Pr", 0.8341, 0.0472, 0.08], ["O", 0.2106, 0.422, 0.3196], ["Pr", 0.1785, 0.6043, 0.0922], ["O", 0.1782, 0.806, 0.7064], ["O", 0.6599, 0.9996, 0.1553], ["O", 0.0246, 0.6673, 0.9458], ["O", 0.4233, 0.3033, 0.2334], ["O", 0.7711, 0.6274, 0.3479], ["O", 0.5206, 0.2581, 0.815], ["Al", 0.3742, 0.3921, 0.6024], ["O", 0.9244, 0.868, 0.0513], ["O", 0.5548, 0.5089, 0.2946], ["Pr", 0.3513, 0.6005, 0.8171], ["Al", 0.319, 0.318, 0.3437], ["O", 0.2631, 0.4809, 0.6631], ["Al", 0.0373, 0.8655, 0.1582], ["Al", 0.6039, 0.2005, 0.9264], ["O", 0.0014, 0.7081, 0.2013], ["Pr", 0.249, 0.8886, 0.3395], ["O", 0.5102, 0.0811, 0.948], ["O", 0.2907, 0.4857, 0.9777], ["O", 0.9318, 0.8084, 0.7467], ["O", 0.0866, 0.3644, 0.5564], ["O", 0.5703, 0.943, 0.5418], ["Pr", 0.0314, 0.6804, 0.6342], ["O", 0.7536, 0.1717, 0.9104], ["Al", 0.2892, 0.8815, 0.6341], ["O", 0.2332, 0.9831, 0.5295], ["Pr", 0.3977, 0.6129, 0.3852], ["Pr", 0.4251, 0.1003, 0.527], ["Al", 0.7848, 0.8394, 0.7485], ["O", 0.2583, 0.9739, 0.9501], ["O", 0.1861, 0.8267, 0.1258], ["O", 0.0223, 0.7638, 0.4543], ["Al", 0.217, 0.0542, 0.0799], ["Al", 0.8825, 0.2603, 0.2865], ["O", 0.3441, 0.2492, 0.6451], ["Al", 0.8445, 0.5014, 0.3913], ["O", 0.9016, 0.2269, 0.1353], ["O", 0.7488, 0.9882, 0.7483], ["Al", 0.5293, 0.7971, 0.5819], ["O", 0.8225, 0.4025, 0.2658], ["O", 0.6009, 0.2309, 0.5753], ["O", 0.8275, 0.5479, 0.8909], ["O", 0.4028, 0.3952, 0.4529], ["Pr", 0.0613, 0.2353, 0.9739], ["Pr", 0.7925, 0.3836, 0.0462], ["O", 0.3793, 0.9798, 0.7193], ["O", 0.5216, 0.5612, 0.9118], ["O", 0.4471, 0.8371, 0.0362], ["Pr", 0.3344, 0.1587, 0.8302], ["Pr", 0.0692, 0.8735, 0.8818], ["Pr", 0.619, 0.9061, 0.3298], ["O", 0.7784, 0.1722, 0.3545], ["O", 0.0691, 0.0308, 0.0892], ["O", 0.6251, 0.7381, 0.1861], ["Pr", 0.5372, 0.9021, 0.8566], ["Al", 0.5834, 0.3263, 0.6955], ["O", 0.3095, 0.019, 0.1928], ["O", 0.7966, 0.8507, 0.428], ["O", 0.7715, 0.3998, 0.4806], ["O", 0.2482, 0.1929, 0.0223], ["O", 0.0111, 0.27, 0.366], ["Al", 0.2969, 0.8441, 0.0187], ["O", 0.1436, 0.2708, 0.787], ["Al", 0.1434, 0.3933, 0.6979], ["Al", 0.087, 0.3973, 0.4016], ["O", 0.7146, 0.7858, 0.8764], ["Al", 0.4756, 0.7513, 0.1573], ["O", 0.0244, 0.9296, 0.2952], ["Al", 0.0539, 0.6675, 0.3385], ["O", 0.2542, 0.7285, 0.9343], ["O", 0.9507, 0.0122, 0.5101], ["O", 0.2658, 0.1911, 0.4084], ["Pr", 0.818, 0.7016, 0.0357], ["O", 0.603, 0.2849, 0.0541], ["O", 0.849, 0.6013, 0.5558], ["Pr", 0.6123, 0.3195, 0.3785], ["O", 0.8651, 0.1844, 0.6721], ["O", 0.3734, 0.7916, 0.5377], ["O", 0.9595, 0.0645, 0.8784], ["O", 0.4987, 0.7453, 0.7289], ["Pr", 0.8688, 0.3846, 0.6456], ["O", 0.5361, 0.1055, 0.3571], ["O", 0.2061, 0.6789, 0.3332], ["Al", 0.9798, 0.5336, 0.8921], ["O", 0.5879, 0.708, 0.4672], ["O", 0.7042, 0.5427, 0.1095], ["Al", 0.8378, 0.1041, 0.7984], ["O", 0.3883, 0.6266, 0.1635], ["O", 0.0011, 0.427, 0.9978], ["O", 0.0016, 0.5262, 0.3847], ["Pr", 0.4822, 0.1197, 0.1601], ["O", 0.7106, 0.7668, 0.638], ["O", 0.433, 0.8182, 0.2889], ["Pr", 0.4655, 0.4525, 0.0784], ["O", 0.7084, 0.3904, 0.7517]]}, "structure_after_r2scan": {"lattice_angstrom": [[11.408, -0.135, 0.144], [-0.135, 11.45, 0.077], [0.144, 0.077, 11.526]], "sites_fractional": [["Al", 0.9438, 0.8867, 0.42], ["O", 0.0357, 0.496, 0.752], ["Al", 0.6691, 0.6059, 0.2478], ["Pr", 0.6585, 0.5946, 0.7545], ["Al", 0.7457, 0.7095, 0.4953], ["Pr", 0.0964, 0.144, 0.5322], ["O", 0.5038, 0.4558, 0.6589], ["Pr", 0.7522, 0.0745, 0.5384], ["Pr", 0.8455, 0.0472, 0.0674], ["O", 0.2026, 0.4183, 0.3089], ["Pr", 0.1784, 0.5938, 0.0916], ["O", 0.1717, 0.8161, 0.7157], ["O", 0.6613, 0.0116, 0.1479], ["O", 0.0221, 0.6718, 0.9431], ["O", 0.4256, 0.3054, 0.2336], ["O", 0.7754, 0.6225, 0.3556], ["O", 0.5254, 0.2582, 0.8078], ["Al", 0.3752, 0.3948, 0.6006], ["O", 0.9247, 0.8584, 0.0683], ["O", 0.5569, 0.5106, 0.2923], ["Pr", 0.3612, 0.5885, 0.8223], ["Al", 0.3159, 0.3216, 0.3411], ["O", 0.2677, 0.4815, 0.6687], ["Al", 0.03, 0.8266, 0.1716], ["Al", 0.6085, 0.2055, 0.9207], ["O", 0.0062, 0.6782, 0.2154], ["Pr", 0.249, 0.8872, 0.3445], ["O", 0.5143, 0.0827, 0.9432], ["O", 0.2947, 0.4711, 0.9849], ["O", 0.9215, 0.821, 0.7608], ["O", 0.092, 0.3601, 0.5593], ["O", 0.5702, 0.9504, 0.5331], ["Pr", 0.0202, 0.6922, 0.6535], ["O", 0.7624, 0.1867, 0.9091], ["Al", 0.2867, 0.8833, 0.6355], ["O", 0.2309, 0.9842, 0.53], ["Pr", 0.4031, 0.6179, 0.3901], ["Pr", 0.4206, 0.1021, 0.5235], ["Al", 0.7762, 0.8545, 0.7476], ["O", 0.2631, 0.9671, 0.9474], ["O", 0.1776, 0.8175, 0.1212], ["O", 0.01, 0.7548, 0.4649], ["Al", 0.221, 0.0517, 0.0749], ["Al", 0.8822, 0.2482, 0.2846], ["O", 0.3459, 0.2503, 0.6434], ["Al", 0.8415, 0.4878, 0.3719], ["O", 0.9079, 0.2246, 0.1334], ["O", 0.7409, 0.0032, 0.7502], ["Al", 0.5298, 0.8024, 0.581], ["O", 0.8186, 0.3887, 0.2576], ["O", 0.5971, 0.2314, 0.5661], ["O", 0.8265, 0.5437, 0.8881], ["O", 0.3955, 0.4037, 0.4498], ["Pr", 0.0801, 0.2438, 0.9817], ["Pr", 0.7961, 0.3812, 0.0456], ["O", 0.381, 0.9827, 0.7149], ["O", 0.5341, 0.5583, 0.9122], ["O", 0.4477, 0.8373, 0.038], ["Pr", 0.3432, 0.1574, 0.8274], ["Pr", 0.0674, 0.8804, 0.8934], ["Pr", 0.6216, 0.9183, 0.3234], ["O", 0.7717, 0.1616, 0.3523], ["O", 0.0712, 0.0514, 0.0712], ["O", 0.6299, 0.7418, 0.1855], ["Pr", 0.5245, 0.9005, 0.8555], ["Al", 0.5868, 0.3286, 0.6856], ["O", 0.3065, 0.0114, 0.1891], ["O", 0.7929, 0.8498, 0.4194], ["O", 0.7668, 0.4005, 0.4744], ["O", 0.2703, 0.1904, 0.0209], ["O", 0.0026, 0.2624, 0.3751], ["Al", 0.2962, 0.8362, 0.0199], ["O", 0.1459, 0.2683, 0.7891], ["Al", 0.1441, 0.3929, 0.7], ["Al", 0.0857, 0.3885, 0.4046], ["O", 0.7003, 0.7927, 0.8714], ["Al", 0.4779, 0.7542, 0.1603], ["O", 0.0322, 0.9121, 0.2951], ["Al", 0.0557, 0.6556, 0.3565], ["O", 0.2631, 0.7169, 0.9369], ["O", 0.9491, 0.0072, 0.5088], ["O", 0.2603, 0.195, 0.4112], ["Pr", 0.8019, 0.7031, 0.0161], ["O", 0.601, 0.2905, 0.0479], ["O", 0.8295, 0.6111, 0.5913], ["Pr", 0.6096, 0.3136, 0.3702], ["O", 0.8766, 0.1909, 0.6643], ["O", 0.3718, 0.7973, 0.5367], ["O", 0.9565, 0.0634, 0.8753], ["O", 0.4915, 0.7409, 0.7256], ["Pr", 0.8735, 0.3971, 0.6325], ["O", 0.5266, 0.1086, 0.348], ["O", 0.2072, 0.6791, 0.3536], ["Al", 0.9802, 0.5352, 0.8929], ["O", 0.5859, 0.7043, 0.4719], ["O", 0.7181, 0.546, 0.1166], ["Al", 0.8416, 0.1157, 0.7945], ["O", 0.3859, 0.629, 0.1682], ["O", 0.0068, 0.4329, 0.002], ["O", 0.9945, 0.5139, 0.4002], ["Pr", 0.4781, 0.1233, 0.1517], ["O", 0.7025, 0.7878, 0.6342], ["O", 0.4375, 0.8213, 0.2916], ["Pr", 0.4718, 0.4575, 0.0842], ["O", 0.712, 0.3936, 0.7406]]}, "run_times": ["r²SCAN and HSE06 on the channel's crystal in our DFT code (4 atoms): 11 s on 16 vCPUs (Intel Xeon).", "melt, quench and vibrations of the glass with PET-MAD, 6 runs (105 atoms): 2,364 to 2,852 s each on 4 vCPUs (AMD EPYC).", "r²SCAN relaxation of the glass in our DFT code, 6 runs (105 atoms): 169 to 544 s each on 16 vCPUs (AMD EPYC, Intel Xeon).", "levels of the glass in our DFT code, once with HSE06 and twice with dielectric-dependent PBE0, 6 runs (105 atoms): 219 to 388 s each on 16 vCPUs (AMD EPYC, Intel Xeon).", "melt and quench of the insulator on the channel with PET-MAD, 10 runs (287 atoms): 697 to 2,554 s each on 16 vCPUs (AMD EPYC, Intel Xeon).", "r²SCAN relaxation of the stack in our DFT code, 10 runs (377 atoms): 409 to 869 s each on 16 vCPUs (AMD EPYC)."]}